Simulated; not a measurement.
{"formula": "Ti6SiSb2", "space_group": "P-62m", "property": "Bader charges", "method": {"name": "r²SCAN, with Bader's analysis of the density", "program": "our DFT code", "known_error": "In our tests on over 100 crystals, our DFT code's and VASP's mean charges of an element differed by 0.01 e in the median, and by about 0.3 e at most, in perchlorates, where our DFT code's match a calculation with all the electrons."}, "notes": ["A Bader charge is not an oxidation state: in a salt it's usually smaller, and in an alloy it also counts how the atoms share the space.", "Our own script averages the atoms' charges, and gives any maximum of the density on a bond between two like atoms of a non-metal or metalloid to those atoms.", "Electrons between the atoms, as in an electride, count as an atom's unless the density has a maximum there.", "The values leave out spin–orbit coupling."], "values": {"mean_charges_e": {"Ti": 1.03, "Si": -2.45, "Sb": -1.87}, "mean_basin_volumes_Å3": {"Ti": 12.6, "Si": 23.8, "Sb": 30.3}}, "structure": {"cell": {"a": 7.049, "c": 3.72}, "sites": [["Ti", "3f", 0.387, 0, 0], ["Ti", "3g", 0.7639, 0, 0.5], ["Si", "1a", 0, 0, 0], ["Sb", "2d", "1/3", "2/3", 0.5]], "relaxed_in": "r²SCAN", "starting_structure": "a calculated one from the Open Quantum Materials Database"}, "ground_state": {"method": "r²SCAN", "program": "our DFT code", "energy_above_hull_meV_per_atom": 0, "magnetic_order": "none"}, "run_times": {"this_property": ["Our DFT code, r²SCAN single point with Bader charges (9 atoms, 637 k-points): 34 s on 4 vCPUs (AMD EPYC)."]}}